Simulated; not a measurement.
{"series": "Core levels after adsorption of RuCp2 on hydroxylated amorphous oxides", "what_changes": "the oxide", "about": "These values are gathered from the members' own records, and the series may have further members that aren't given here. A pair of members is compared in the methods that have both. The methods disagree on it if two put it in opposite orders, each by more than any stated margin, and it's otherwise too close to tell if one is within that margin. Signs are counted likewise. A percentage is null where the mean size is within the margin. Agreement between methods doesn't show that they're right.", "quantities": [{"quantity": "Ru 3d5/2 binding energy from the clean face's vacuum level, in eV", "methods_and_checks": ["Plane-wave PAW DFT in VASP 6.6.1, as the difference of total energies with and without a core hole, corrected on a surface for the hole's periodic images. Each functional takes the same structure, which r²SCAN+rVV10 in our DFT code relaxed, mostly from a learned potential's proposal. Each element's binding energies are tied to one measured line, so the functionals' agreement on their size shows little, and it's their changes between members that test them. The runs have a frozen core, and on our test molecules r²SCAN's 2p shifts of Al, Si, P and S were on average 6 to 7% larger than all-electron PySCF's, by up to 0.6 eV, and some metals' were off by as large a share or more. A small shift whose initial- and final-state parts nearly cancel can be off by a larger one. A member with unlike atoms of an element gives the sort that its note names. Unless the quantity names an element, that atom can be of another element from one member to the next, as the one that binds comes first. Outside metals each face has its own zero, its vacuum level, so a change of binding energy between faces includes that of their potentials, and spectra wouldn't show it as it stands. Members can differ in their site and coverage, and their own records have the known errors."], "members": [{"member": "amorphous Al₂O₃ with 7.2 OH per nm²", "note": "3d5/2 of Ru in RuCp2 (which has no bond to the surface), bonded to 10 C; its sort is unchecked against measurements", "r²SCAN": 285.25, "HSE06": 285.24, "PBEsol": 285.14}, {"member": "amorphous SiO₂ with 4.1 OH per nm²", "note": "3d5/2 of Ru in RuCp2 (which has no bond to the surface), bonded to 10 C; its sort is unchecked against measurements", "r²SCAN": 286.03, "HSE06": 286.02, "PBEsol": 285.95}, {"member": "amorphous InGaZnO₄ with 6.9 OH per nm²", "note": "3d5/2 of Ru in RuCp2 (which has no bond to the surface), bonded to 10 C; its sort is unchecked against measurements", "r²SCAN": 285.36, "HSE06": 285.39, "PBEsol": 285.23}], "agreement": {"margin": 0.1, "all methods": {"on_each_member's_sign": {"agree": 3, "disagree": 0}, "on_each_pair's_order": {"agree": 2, "disagree": 0, "too_close_to_tell": 1}}, "HSE06 against r²SCAN": {"on_each_member's_sign": {"agree": 3, "disagree": 0}, "on_each_pair's_order": {"agree": 3, "disagree": 0}, "mean_difference": 0.00333, "mean_absolute_difference_as_percent_of_the_mean_size": 0.0, "mean_absolute_difference_in_changes_between_members_as_percent_of_their_mean_size": 5.1}, "PBEsol against r²SCAN": {"on_each_member's_sign": {"agree": 3, "disagree": 0}, "on_each_pair's_order": {"agree": 2, "disagree": 0, "too_close_to_tell": 1}, "mean_difference": -0.107, "mean_absolute_difference_as_percent_of_the_mean_size": 0.0, "mean_absolute_difference_in_changes_between_members_as_percent_of_their_mean_size": 6.4}}}, {"quantity": "shift from free RuCp2's Ru bonded to 10 C, in eV", "methods_and_checks": ["Plane-wave PAW DFT in VASP 6.6.1, as the difference of total energies with and without a core hole, corrected on a surface for the hole's periodic images. Each functional takes the same structure, which r²SCAN+rVV10 in our DFT code relaxed, mostly from a learned potential's proposal. Each element's binding energies are tied to one measured line, so the functionals' agreement on their size shows little, and it's their changes between members that test them. The runs have a frozen core, and on our test molecules r²SCAN's 2p shifts of Al, Si, P and S were on average 6 to 7% larger than all-electron PySCF's, by up to 0.6 eV, and some metals' were off by as large a share or more. A small shift whose initial- and final-state parts nearly cancel can be off by a larger one. A member with unlike atoms of an element gives the sort that its note names. Unless the quantity names an element, that atom can be of another element from one member to the next, as the one that binds comes first. Outside metals each face has its own zero, its vacuum level, so a change of binding energy between faces includes that of their potentials, and spectra wouldn't show it as it stands. Members can differ in their site and coverage, and their own records have the known errors."], "members": [{"member": "amorphous Al₂O₃ with 7.2 OH per nm²", "note": "3d5/2 of Ru in RuCp2 (which has no bond to the surface), bonded to 10 C; counted from free RuCp2's Ru bonded to 10 C; its sort is unchecked against measurements", "r²SCAN": -0.52, "HSE06": -0.52, "PBEsol": -0.58}, {"member": "amorphous SiO₂ with 4.1 OH per nm²", "note": "3d5/2 of Ru in RuCp2 (which has no bond to the surface), bonded to 10 C; counted from free RuCp2's Ru bonded to 10 C; its sort is unchecked against measurements", "r²SCAN": 0.27, "HSE06": 0.26, "PBEsol": 0.24}, {"member": "amorphous InGaZnO₄ with 6.9 OH per nm²", "note": "3d5/2 of Ru in RuCp2 (which has no bond to the surface), bonded to 10 C; counted from free RuCp2's Ru bonded to 10 C; its sort is unchecked against measurements", "r²SCAN": -0.41, "HSE06": -0.38, "PBEsol": -0.48}], "agreement": {"margin": 0.1, "all methods": {"on_each_member's_sign": {"agree": 3, "disagree": 0}, "on_each_pair's_order": {"agree": 2, "disagree": 0, "too_close_to_tell": 1}}, "HSE06 against r²SCAN": {"on_each_member's_sign": {"agree": 3, "disagree": 0}, "on_each_pair's_order": {"agree": 3, "disagree": 0}, "mean_difference": 0.00667, "mean_absolute_difference_as_percent_of_the_mean_size": 3.3, "mean_absolute_difference_in_changes_between_members_as_percent_of_their_mean_size": 5.1}, "PBEsol against r²SCAN": {"on_each_member's_sign": {"agree": 3, "disagree": 0}, "on_each_pair's_order": {"agree": 2, "disagree": 0, "too_close_to_tell": 1}, "mean_difference": -0.0533, "mean_absolute_difference_as_percent_of_the_mean_size": 13.3, "mean_absolute_difference_in_changes_between_members_as_percent_of_their_mean_size": 5.1}}}, {"quantity": "C 1s binding energy from the clean face's vacuum level, in eV", "methods_and_checks": ["Plane-wave PAW DFT in VASP 6.6.1, as the difference of total energies with and without a core hole, corrected on a surface for the hole's periodic images. Each functional takes the same structure, which r²SCAN+rVV10 in our DFT code relaxed, mostly from a learned potential's proposal. Each element's binding energies are tied to one measured line, so the functionals' agreement on their size shows little, and it's their changes between members that test them. The runs have a frozen core, and on our test molecules r²SCAN's 2p shifts of Al, Si, P and S were on average 6 to 7% larger than all-electron PySCF's, by up to 0.6 eV, and some metals' were off by as large a share or more. A small shift whose initial- and final-state parts nearly cancel can be off by a larger one. A member with unlike atoms of an element gives the sort that its note names. Unless the quantity names an element, that atom can be of another element from one member to the next, as the one that binds comes first. Outside metals each face has its own zero, its vacuum level, so a change of binding energy between faces includes that of their potentials, and spectra wouldn't show it as it stands. Members can differ in their site and coverage, and their own records have the known errors."], "members": [{"member": "amorphous Al₂O₃ with 7.2 OH per nm²", "note": "1s of C in RuCp2 (which has no bond to the surface), bonded to H, 2 C and Ru; its sort is unchecked against measurements", "r²SCAN": 289.42, "HSE06": 289.49, "PBEsol": 289.48}, {"member": "amorphous SiO₂ with 4.1 OH per nm²", "note": "1s of C in RuCp2 (which has no bond to the surface), bonded to H, 2 C and Ru; its sort is unchecked against measurements", "r²SCAN": 290.28, "HSE06": 290.36, "PBEsol": 290.38}, {"member": "amorphous InGaZnO₄ with 6.9 OH per nm²", "note": "1s of C in RuCp2 (which has no bond to the surface), bonded to H, 2 C and Ru; its sort is unchecked against measurements", "r²SCAN": 289.6, "HSE06": 289.71, "PBEsol": 289.66}], "agreement": {"margin": 0.1, "all methods": {"on_each_member's_sign": {"agree": 3, "disagree": 0}, "on_each_pair's_order": {"agree": 3, "disagree": 0}}, "HSE06 against r²SCAN": {"on_each_member's_sign": {"agree": 3, "disagree": 0}, "on_each_pair's_order": {"agree": 3, "disagree": 0}, "mean_difference": 0.0867, "mean_absolute_difference_as_percent_of_the_mean_size": 0.0, "mean_absolute_difference_in_changes_between_members_as_percent_of_their_mean_size": 4.7}, "PBEsol against r²SCAN": {"on_each_member's_sign": {"agree": 3, "disagree": 0}, "on_each_pair's_order": {"agree": 3, "disagree": 0}, "mean_difference": 0.0733, "mean_absolute_difference_as_percent_of_the_mean_size": 0.0, "mean_absolute_difference_in_changes_between_members_as_percent_of_their_mean_size": 4.7}}}, {"quantity": "shift from free RuCp2's C bonded to H, 2 C and Ru, in eV", "methods_and_checks": ["Plane-wave PAW DFT in VASP 6.6.1, as the difference of total energies with and without a core hole, corrected on a surface for the hole's periodic images. Each functional takes the same structure, which r²SCAN+rVV10 in our DFT code relaxed, mostly from a learned potential's proposal. Each element's binding energies are tied to one measured line, so the functionals' agreement on their size shows little, and it's their changes between members that test them. The runs have a frozen core, and on our test molecules r²SCAN's 2p shifts of Al, Si, P and S were on average 6 to 7% larger than all-electron PySCF's, by up to 0.6 eV, and some metals' were off by as large a share or more. A small shift whose initial- and final-state parts nearly cancel can be off by a larger one. A member with unlike atoms of an element gives the sort that its note names. Unless the quantity names an element, that atom can be of another element from one member to the next, as the one that binds comes first. Outside metals each face has its own zero, its vacuum level, so a change of binding energy between faces includes that of their potentials, and spectra wouldn't show it as it stands. Members can differ in their site and coverage, and their own records have the known errors."], "members": [{"member": "amorphous Al₂O₃ with 7.2 OH per nm²", "note": "1s of C in RuCp2 (which has no bond to the surface), bonded to H, 2 C and Ru; counted from free RuCp2's C bonded to H, 2 C and Ru; its sort is unchecked against measurements", "r²SCAN": -0.67, "HSE06": -0.68, "PBEsol": -0.74}, {"member": "amorphous SiO₂ with 4.1 OH per nm²", "note": "1s of C in RuCp2 (which has no bond to the surface), bonded to H, 2 C and Ru; counted from free RuCp2's C bonded to H, 2 C and Ru; its sort is unchecked against measurements", "r²SCAN": 0.2, "HSE06": 0.19, "PBEsol": 0.16}, {"member": "amorphous InGaZnO₄ with 6.9 OH per nm²", "note": "1s of C in RuCp2 (which has no bond to the surface), bonded to H, 2 C and Ru; counted from free RuCp2's C bonded to H, 2 C and Ru; its sort is unchecked against measurements", "r²SCAN": -0.49, "HSE06": -0.46, "PBEsol": -0.55}], "agreement": {"margin": 0.1, "all methods": {"on_each_member's_sign": {"agree": 3, "disagree": 0}, "on_each_pair's_order": {"agree": 3, "disagree": 0}}, "HSE06 against r²SCAN": {"on_each_member's_sign": {"agree": 3, "disagree": 0}, "on_each_pair's_order": {"agree": 3, "disagree": 0}, "mean_difference": 0.00333, "mean_absolute_difference_as_percent_of_the_mean_size": 3.7, "mean_absolute_difference_in_changes_between_members_as_percent_of_their_mean_size": 4.6}, "PBEsol against r²SCAN": {"on_each_member's_sign": {"agree": 3, "disagree": 0}, "on_each_pair's_order": {"agree": 3, "disagree": 0}, "mean_difference": -0.0567, "mean_absolute_difference_as_percent_of_the_mean_size": 12.5, "mean_absolute_difference_in_changes_between_members_as_percent_of_their_mean_size": 3.4}}}]}